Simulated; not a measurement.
{"formula": "BaGe4O9", "space_group": "P321", "property": "point defect", "of": {"defect": "Al on Ge's site", "site": ["Ge", "1a", 0, 0, 0]}, "method": {"name": "r²SCAN supercell at one k-point, searched from several starting structures in PBEsol, relaxed in VASP, given its energies by single points in our DFT code, corrected for its size, and set against HSE06's band edges, with VASP's changes of energy in a larger supercell of 168 atoms", "program": "VASP 6.6.1 for the supercells' structures, with our DFT code for their energies, our DFT code for the band edges and the permittivity, and pydefect 0.10.1 for the correction", "known_error": "Twenty-four acceptors' levels were 0.26 eV from measured ones on average, and mostly too deep, and localised holes were up to 0.8 eV too deep; formation energies were 0.5 eV off for Schottky and Frenkel pairs, nearly all in halides, and a like calculation of neutral oxygen vacancies was 0.8 eV off; those tests had no larger supercell, with which 21 acceptors' error fell from 0.22 to 0.16 eV. All those tests but the oxygen vacancies' had VASP's energies for the supercells, and not our DFT code's. The cells weren't relaxed again in our DFT code, which would usually change the energies only slightly. A capture's relaxation and emission peak are more sensitive to that."}, "notes": ["Each charge's spin was chosen at a k-point that splits degenerate levels, and in PBEsol unless another came close there, so a higher one may be the true one. Only the nearest neighbours are listed, so longer bonds may be left out. An element's sites are numbered in the order in which the structure lists them. HSE06 often makes so wide a gap too narrow, by a few tenths of an eV or, in the widest, by over 2 eV, so levels may lie further from one edge or both than is given, and one just inside the true gap may be missed. The edges' error also passes into the formation energies of charged states, and of those with a shallow or localised carrier.", "The remaining notes are on the crystal's structure and ground state.", "The gap in r²SCAN is typically 20 to 30% too narrow, by our tests."], "caution": "Some of these results are doubtful; see the notes after them.", "values": {"host_band_gap_eV": 5.2, "stable_charges": [1, 0, -1], "transition_levels": [{"charges": "+1/0", "above_valence_band_eV": null, "below_conduction_band_eV": null}, {"charges": "0/-1", "above_valence_band_eV": 1.63, "below_conduction_band_eV": 3.56, "kind": "hole localised at the defect"}], "formation_energy_with_fermi_level_at_valence_band_top_eV": {"+1": null, "0": 1.62, "-1": 3.25}, "formation_energy_with_fermi_level_in_mid_gap_eV": 0.66, "growth_for_these_energies": {"favours_the_defect": "most", "chemical_potentials_from_elements_at_0_K_eV": {"Al": -6.63, "Ge": -3.32}, "in_equilibrium_with": ["O₂ gas at 1000 K and 1 bar", "solid BaAl₂Ge₂O₈ from the Materials Project"]}, "unpaired_electrons": {"+1": 2, "0": 1, "-1": 0}, "capture_of_a_carrier": {"charge_before": 0, "captures": "electron", "zero_phonon_line_eV": 3.56, "relaxation_energy_eV": 1.29, "mean_phonon_energy_meV": 59, "huang_rhys_factor": 22.0, "classical_barrier_to_nonradiative_capture_eV": 1.0, "emission_peak_if_radiative_eV": 2.27, "emission_width_at_300_K_eV": 0.72}}, "structure": {"cell": {"a": 11.649, "c": 4.755}, "sites": [["Ba", "3e", 0.332, 0, 0], ["Ge", "1a", 0, 0, 0], ["Ge", "2d", "1/3", "2/3", 0.1011], ["Ge", "3f", 0.821, 0, 0.5], ["Ge", "6g", 0.1498, 0.6625, 0.5916], ["O", "3f", 0.5179, 0, 0.5], ["O", "6g", 0.0636, 0.1518, 0.2352], ["O", "6g", 0.1115, 0.7868, 0.6916], ["O", "6g", 0.182, 0.5885, 0.8752], ["O", "6g", 0.2502, 0.5137, 0.3256]], "relaxed_in": "r²SCAN", "starting_structure": "a calculated one from the Materials Project"}, "ground_state": {"method": "r²SCAN", "program": "our DFT code", "energy_above_hull_meV_per_atom": 0, "magnetic_order": "none"}, "notes_on_the_results": {"notes": ["The perfect crystal gains by a distortion that a defect or a carrier set off in another calculation, so it is probably unstable at 0 K, and these numbers are for the undistorted form.", "Charges from +1 to −1 were calculated, in a supercell of 84 atoms whose images lie 9.5 Å apart. There, at one mean-value k-point, away from Γ, VASP relaxed 69 defect structures with PBEsol, and then, with r²SCAN, the best at each charge that the defect held. A relaxation stops, often at its first step in the second functional, once it is predicted to gain under 4 meV more in the first or 8 meV in the second, and that gain is counted. One that runs out of steps may have up to 50 meV left. The size correction (after Kumagai and Oba) uses a static permittivity of 9.8 to 12.0 by axis. Each of three sites of Ge had its own search through the charges. The numbers here are for the site Ge1, on which the defect costs least in r²SCAN, to within 0.05 eV, at a charge of 0. Of the four sites that Ge has, only three were calculated.", "Aligned by the mean electrostatic potential, HSE06's valence-band top lies 0.82 eV below r²SCAN's, and its conduction-band bottom 0.34 eV above r²SCAN's, whose gap is 4.04 eV with the supercell's settings. Unless it is said below, a deep level stays put while those edges move, so its depth changes by that edge's shift.", "The formation energies and levels are from single points in our DFT code with r²SCAN, at the same k-point, on the structures that VASP relaxed: the perfect cell's and the defect's at charges of +1, 0 and −1, and also as the trapped hole distorts it. The elements' energies are our DFT code's too, as the chemical potentials are. The structures, the spins, the orbitals that decide which states count, the changes in the larger supercell and the relaxation that follows a capture are VASP's. So are r²SCAN's own gap and band edges above, and the energy by which the perfect crystal traps a carrier, which therefore compares only roughly with the energies here. Any other structure's energy is VASP's, plus the two codes' difference at the nearest of those charges.", "With r²SCAN, VASP also relaxed the states that are stable or nearly so in a larger supercell, of 168 atoms whose images lie 12.6 Å apart, and corrected them likewise. That changed their energies by −0.02 eV at +1, +0.05 eV at 0 with the hole trapped and −0.02 eV at −1. The results include those changes, while the structures, the relaxation that follows a capture and any other state's energy are the first cell's. Counting from the valence-band top, the first cell alone gave (+1/0) unsettled at 0.30 eV; (0/−1) at 1.70 eV.", "At the level (0/−1) the hole is localised on a single O (one with 1 Al, 1 Ba and 1 Ge neighbours). Its energy is taken from the orbital that it empties, in the distorted cell with that orbital filled, since r²SCAN would spread it out, and moves with the valence-band top from r²SCAN to HSE06.", "At a charge of −1, it has 6 O at 1.90 Å, where Ge had 6 O at 1.90 Å. At a charge of +1, with two unpaired electrons and 62% of the atoms' spin on six O, it has 6 O at 1.90 Å, where Ge had 6 O at 1.90 Å. At a charge of 0 the defect has the localised hole. 76% of its orbital is on one O, with 10% on another O nearby. The first O's bond to Ge, of 1.74 Å, lengthens by 0.08 Å, its bond to Al, of 1.90 Å, lengthens by 0.15 Å, and its bond to Ba, of 2.70 Å, lengthens by 0.19 Å.", "At a charge of 0 the defect can capture an electron from the conduction-band bottom, which frees 3.56 eV. The atoms then move, by 3.3 amu^½ Å in mass-weighted distance, and give 1.29 eV to phonons, so the emission peaks at 2.27 eV. Of that relaxation, 0.39 eV is the correction for the cell's size, mostly for the ions' polarisation beyond it. The motion and its forces are only those within the cell. By the forces that set off that motion, the phonons' mean energy is 59 meV, and so the Huang–Rhys factor is 22. That makes the band 0.65 eV wide at half its height in the cold, and 0.72 eV at 300 K. The two states' parabolas cross 1.00 eV up, which is the classical barrier to capture without light. Any error in HSE06's gap passes into these energies. Stiff modes rule the phonons' mean energy, so the Huang–Rhys factor is a lower bound. In our tests in GaN, this method's emission peaks were 0.15 to 0.9 eV too low.", "The levels on the other sites are only for information, and are from r²SCAN's energies in the first supercell, counted from HSE06's valence-band top. On Ge4 it costs 0.09 eV more in mid-gap, and has (+3/+2) at 0.28 eV; (+2/+1) at 0.96 eV; (+1/0) unsettled at 0.99 eV; (0/−1) at 1.77 eV. On Ge2 it costs 0.13 eV more in mid-gap, and has (+1/−1) at 1.58 eV.", "At a charge of +1 the second hole comes out 1.26 eV less deep than the first, but from plain r²SCAN, which tends to spread such carriers. So that charge may well lie lower, and its energy and levels aren't settled. By this method a hole also traps itself in the perfect crystal, by 0.94 eV, so no more than the rest of its depth binds it to the defect.", "These numbers aren't settled, and are only for information. With the Fermi level at the valence-band top, the formation energy came out at 1.25 eV at a charge of +1. Counted from the valence-band top, the runs put the level (+1/0) at 0.37 eV.", "O₂ is taken as no richer than at 1000 K and 1 bar, and all else is at 0 K. With the Fermi level less than 1.94 eV below the conduction-band bottom its energy is below zero, so it would form until it had pushed the Fermi level back."]}, "run_times": {"this_property": ["Our DFT code, r²SCAN single point (42 atoms, 20 k-points): 28 s on 4 vCPUs (Intel Xeon 6975P-C).", "Our DFT code, HSE06 single point with band energies (42 atoms, 16 k-points, bands at 3 k-points): 3.6 min on 16 vCPUs (AMD EPYC).", "Our DFT code, r²SCAN single point with band energies (42 atoms, 45 k-points, bands at 4 k-points): 58 s on 4 vCPUs (Intel Xeon 6975P-C).", "Our DFT code, r²SCAN DFPT Γ-point phonons, permittivity and Born charges with their ground state (42 atoms, 20 k-points, further k-points of its own for the field's response): 2.7 min on 16 vCPUs (AMD EPYC).", "pydefect, finite-size charge corrections, 83 runs: 2 to 5 s each on 4 vCPUs, summing to 3.4 min.", "Our DFT code, r²SCAN single point, 5 runs (84 atoms, 1 k-point): from 36 s (charged cell) to 2.0 min (spin-polarised, charged cell) on 4 vCPUs (Intel Xeon), summing to 6.0 min.", "Our DFT code, r²SCAN single point with band energies (42 atoms, 45 k-points, bands at 12 k-points): 97 s on 4 vCPUs (Intel Xeon).", "Its runs, timed or not, include those on the perfect crystal, and any on an element, but not those behind its hull of competing phases."]}}